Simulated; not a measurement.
{"formula": "GaBO3", "space_group": "R-3c", "property": "the gap and the moments in a hybrid functional", "method": {"name": "a hybrid functional, starting from the crystal as relaxed in r²SCAN", "program": "dft", "settings": {"hybrid": "r2SCANh"}, "run_in": "r²SCANh", "as_run": ["The DFT code calculated the crystal as relaxed in r²SCAN, with no atom moved, in r²SCANh, which has 10% exact exchange at every range, with the rest of exchange and correlation from r²SCAN."], "in_general": "Bands and any moments are made self-consistent in the hybrid from the ground state's magnetic order, with atoms held and without spin–orbit coupling. The less a crystal screens, the more exact exchange it needs. In our tests against 125 nonmagnetic solids' measured gaps, HSE06 was mostly nearer where PBE0 gave under 5 eV, which averaged 0.5 too wide. PBE0 was nearer above. Beyond 6.5 eV both fell short. The DFT code gives the levels and the moments, and our own scripts find the band edges among them."}, "notes": ["The DFT code calculated the crystal as relaxed in r²SCAN, with no atom moved, in r²SCANh, which has 10% exact exchange at every range, with the rest of exchange and correlation from r²SCAN."], "values": {"band_gap_by_r²SCANh_in_eV": 6.02}, "structure": {"cell": {"a": 4.572, "c": 14.198}, "sites": [["Ga", "6b", 0, 0, 0], ["B", "6a", 0, 0, 0.25], ["O", "18e", 0.301, 0, 0.25]], "relaxed_in": "r²SCAN", "starting_structure": "a measured one from the Crystallography Open Database"}, "notes_on_the_results": {"notes": ["Band gap (r²SCANh): 6.02 eV, direct, at Γ. r²SCAN's own gap is 5.03 eV, and direct."]}, "run_times": {"this_calculation": ["r²SCANh single point with band energies (10 atoms, 4×4×4 k-mesh, bands at 1 k-point): 11 s on 16 vCPUs (Intel Xeon)."]}}